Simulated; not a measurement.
{"formula": "YOF", "space_group": "Fddd", "property": "electric field gradients and quadrupole couplings", "method": {"name": "r²SCAN", "program": "dft", "known_error": "In our tests on 74 crystals, 83 quadrupole couplings of various elements lay typically 10% from the measured ones, and within 25% four times in five, though small ones can be far off."}, "notes": ["The gradients are for atoms at rest. Vzz is the tensor's principal value of largest size. A coupling is the size of eQVzz/h, for the isotope's tabulated quadrupole moment Q (Stone, IAEA, INDC(NDS)-0833, 2021).", "The remaining notes are on the crystal's structure and ground state.", "The gap in r²SCAN is typically 20 to 30% too narrow, by our tests."], "structure": {"origin_choice": 2, "cell": {"a": 7.367, "b": 8.742, "c": 10.716}, "sites": [["Y", "16f", 0.125, 0.4248, 0.125], ["O", "16g", 0.125, 0.125, 0.4919], ["F", "16c", 0, 0, 0]], "relaxed_in": "r²SCAN", "starting_structure": "a calculated one from the Open Quantum Materials Database"}, "values": {"sites": {"Y": {"Vzz_1e21_V_per_m2": 12.0, "asymmetry": 0.53}, "O": {"Vzz_1e21_V_per_m2": -0.61, "asymmetry": 0.45, "Vzz_axis": "at 49° to its shortest bond (to Y)", "isotope": "17O", "quadrupole_coupling_size_MHz": 0.381, "highest_NQR_line_MHz": 0.11}, "F": {"Vzz_1e21_V_per_m2": 3.08, "asymmetry": 0.44}}}, "ground_state": {"method": "r²SCAN", "program": "dft", "energy_above_hull_meV_per_atom": 64, "magnetic_order": "none"}, "notes_on_the_results": {"notes": ["By Löwdin's projections, O's p orbital along the axis of Vzz holds 1.68 electrons, and the two across it 1.68 each on average. These counts move charge from anions to cations, so they compare only between sites with like neighbours, and to about 0.03 electron. In our tests an imbalance of under 0.2 electron followed the gradient poorly.", "The remaining notes are on the crystal's structure and ground state.", "The crystal lies 64 meV per atom above another structure of this formula, a measured one (COD 2106385) in space group R-3m."]}, "run_times": {"this_property": ["r²SCAN single point with electric field gradients (12 atoms, 245 k-points): 9 s on 4 vCPUs (AMD EPYC).", "r²SCAN single point (12 atoms, 245 k-points): 12 s on 4 vCPUs (AMD EPYC).", "Together these used 84 vCPU-seconds."]}}